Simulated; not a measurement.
{"formula": "Ba3InSe4Br", "space_group": "I4/mcm", "property": "dielectric response", "method": {"name": "r²SCAN perturbation theory for the field, and r²SCAN+rVV10 finite displacements for the vibrations, at 0 K", "program": "dft", "known_error": "In our tests against measurements, in r²SCAN, electronic permittivities of main-group and closed-shell compounds were typically 4% too high (65 crystals), and static ones under 20 were 4% off (85, mostly measured at room temperature)."}, "notes": ["The indices and the reflectance, at normal incidence, hold well below the gap and above the vibrations, and the polarisability is by Clausius and Mossotti's relation. A single permittivity is a mean over directions, and the single index and the reflectance follow from the mean electronic permittivity. The principal indices are listed lowest first, and the birefringence is their spread.", "Tensors have x along a and y in the plane of a and b, and a Born tensor is that of the atom at its site's listed position, with a row for each direction of the field. An element's sites are numbered in the structure's order.", "The listed frequencies are harmonic, at Γ and transverse, with each degenerate set given once. Stability away from Γ wasn't calculated.", "The remaining notes are on the crystal's structure and ground state.", "The gap in r²SCAN+rVV10 is typically 20 to 30% too narrow, by our tests."], "structure": {"cell": {"a": 8.663, "c": 14.992}, "sites": [["Ba", "4a", 0, 0, 0.25], ["Ba", "8h", 0.1506, 0.6506, 0], ["In", "4b", 0, 0.5, 0.25], ["Se", "16l", 0.1614, 0.6614, 0.3578], ["Br", "4c", 0, 0, 0]], "relaxed_in": "r²SCAN+rVV10", "starting_structure": "a calculated one from the Open Quantum Materials Database"}, "values": {"static_permittivity": 16.9, "electronic_permittivity": 5.31, "ionic_permittivity": 11.6, "refractive_index": 2.3, "principal_refractive_indices": [2.275, 2.275, 2.358], "birefringence": 0.083, "reflectance_below_the_gap": 0.156, "electronic_polarisability_Å3_per_formula_unit": 39.6, "static_permittivity_tensor": [[15.5, 0, 0], [0, 15.5, 0], [0, 0, 19.8]], "electronic_permittivity_tensor": [[5.18, 0, 0], [0, 5.18, 0], [0, 0, 5.56]], "born_charges_e": [{"site": "Ba1", "mean": 2.79, "tensor": [[2.94, 0, 0], [0, 2.94, 0], [0, 0, 2.5]]}, {"site": "Ba2", "mean": 2.71, "tensor": [[2.64, 0.33, 0], [0.33, 2.64, 0], [0, 0, 2.86]]}, {"site": "In", "mean": 2.69, "tensor": [[2.44, 0, 0], [0, 2.44, 0], [0, 0, 3.19]]}, {"site": "Se", "mean": -2.33, "tensor": [[-2.24, -0.29, -0.33], [-0.29, -2.24, -0.33], [-0.33, -0.33, -2.52]]}, {"site": "Br", "mean": -1.58, "tensor": [[-1.71, 0.13, 0], [-0.13, -1.71, 0], [0, 0, -1.34]]}], "infrared_active_frequencies_cm-1": [40, 53, 61, 72, 80, 87, 92, 103, 122, 129, 130, 226, 237], "permittivity_that_each_adds": [2.68, 2.31, 0.37, 0.03, 0.03, 3.06, 1.6, 0.43, 0.01, 0.16, 0.26, 0.39, 0.26], "other_optical_frequencies_cm-1": [41, 43, 46, 50, 60, 67, 70, 72, 75, 79, 81, 92, 95, 102, 102, 104, 117, 117, 120, 138, 215, 216, 221, 239], "highest_polar_longitudinal_frequency_cm-1": 257}, "ground_state": {"method": "r²SCAN+rVV10", "program": "dft", "energy_above_hull_meV_per_atom": 0, "magnetic_order": "none"}, "notes_on_the_results": {"notes": ["Of the 11.6 that the ions add to the mean permittivity, 3.06 comes from the vibration at 87 cm⁻¹ (kinetic energy 65% Se and 28% Ba), 2.68 from that at 39 cm⁻¹ (60% Ba and 36% Br) and 2.31 from that at 53 cm⁻¹ (83% Ba and 14% Se). The polar vibrations' mean frequency, weighted by what each adds and taken over inverse squares, is 59 cm⁻¹.", "The lowest optical vibration's kinetic energy is 60% Ba and 36% Br, and the highest one's 63% Se and 37% In.", "The structure's symmetry forbids piezoelectricity."]}, "run_times": {"this_property": ["r²SCAN+rVV10 finite-difference Γ-point phonons with their ground state (18 atoms, 32 k-points): 71 s on 16 vCPUs (AMD EPYC).", "r²SCAN DFPT permittivity and Born charges with their ground state (18 atoms, 32 k-points, further k-points of its own for the field's response): 26 s on 16 vCPUs (AMD EPYC).", "Together these used 26 vCPU-minutes."]}}